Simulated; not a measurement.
{"formula": "GeAsS", "space_group": "Pnna", "property": "point defect", "of": {"defect": "S vacancy"}, "method": {"name": "HSE06 supercell at one k-point, with the atoms held where r²SCAN+rVV10 left them after a search in PBEsol, and corrected for its size", "program": "VASP 6.6.1, with our DFT code for the band gap and the permittivities, and pydefect 0.10.1 for the correction", "known_error": "Seven anion vacancies' levels were 0.5 eV from measured ones on average."}, "notes": ["Charges from +2 to −2 were calculated, in a supercell of 48 atoms whose images lie 10.0 Å apart. There, at one mean-value k-point, away from Γ, VASP relaxed 15 defect structures with PBEsol, and then, with r²SCAN+rVV10, the best at each charge that the defect held. A relaxation stops, often at its first step in the second functional, once it is predicted to gain under 4 meV more in the first or 8 meV in the second, and that gain is counted. One that runs out of steps may have up to 50 meV left. The size correction (after Kumagai and Oba) uses a static permittivity of 6.8 to 12.2 by axis.", "The remaining notes are on the crystal's structure and ground state.", "The gap in r²SCAN+rVV10 is typically 20 to 30% too narrow, by our tests."], "caution": "Some of these results are doubtful; see the notes after them.", "structure": {"cell": {"a": 4.981, "b": 10.004, "c": 11.635}, "sites": [["Ge", "4c", 0.25, 0, 0.2373], ["Ge", "4d", 0.6909, 0.25, 0.25], ["As", "8e", 0.0814, 0.5897, 0.8751], ["S", "8e", 0.0743, 0.651, 0.3811]], "relaxed_in": "r²SCAN+rVV10", "starting_structure": "a guess, made by putting other elements into another crystal's structure, and relaxing or resizing it with learned potentials"}, "values": {"host_band_gap_eV": 2.59, "stable_charges": [2, 0, -1, -2], "further_charges_may_be_stable": true, "transition_levels": [{"charges": "+2/0", "above_valence_band_eV": 0.21, "below_conduction_band_eV": 2.38}, {"charges": "0/-1", "above_valence_band_eV": 1.94, "below_conduction_band_eV": 0.65}, {"charges": "-1/-2", "above_valence_band_eV": 2.38, "below_conduction_band_eV": 0.21}]}, "ground_state": {"method": "r²SCAN+rVV10", "program": "our DFT code", "energy_above_hull_meV_per_atom": 0, "magnetic_order": "none"}, "notes_on_the_results": {"notes": ["VASP then ran HSE06 on five of the defect's structures and on the perfect cell, with the atoms held. Those are the states that were stable in r²SCAN or might become so, and the hybrid hasn't tested any other charge. The valence-band top is the perfect cell's highest level, moved by r²SCAN's step from its k-point to the true top, and the gap of 2.6 eV is HSE06's by our DFT code.", "As the Fermi level rises through the gap, the defect's charge goes from +2 to 0, then −1, then −2. (+2/0) lies 0.21 eV above the valence-band top and 2.38 eV below the conduction-band bottom. It takes more than one electron at once, but there the charge +1 lies 0.08 eV higher, so near that a negative U isn't shown. (0/−1) lies 1.94 eV above the valence-band top and 0.65 eV below the conduction-band bottom. (−1/−2) lies 2.38 eV above the valence-band top and 0.21 eV below the conduction-band bottom.", "Counting from the valence-band top, the study from r²SCAN+rVV10's energies, in the same gap, has (+2/0) at 0.15 eV; (0/−1) at 1.81 eV; (−1/−2) at 2.27 eV.", "At a charge of 0, its 2 nearest Ge (at first 2.24 Å away) move about 0.25 Å inwards. At a charge of −1, with one unpaired electron and 58% of the atoms' spin on two Ge and one As, its 2 nearest Ge (at first 2.24 Å away) move by 0.2 to 0.5 Å inwards. At a charge of −2, its 2 nearest Ge (at first 2.24 Å away) move by 0.1 to 0.9 Å inwards. At a charge of +2, its 2 nearest Ge (at first 2.24 Å away) move by 0.2 to 0.8 Å outwards.", "At a charge of +2 at least one starting structure didn't settle, or rearranged the whole cell, and is left out. That near the valence-band top, and at so high a charge, (+2/0) may not lie in the gap at all, given the error of the correction for the cell's size. That near the conduction-band bottom, and at so high a charge, (−1/−2) may not lie in the gap at all, given the error of the correction for the cell's size.", "HSE06 often makes so wide a gap too narrow, by a few tenths of an eV or, in the widest, by over 2 eV, so levels may lie further from one edge or both than is given, and one just inside the true gap may be missed."]}, "run_times": {"this_property": ["Our DFT code, r²SCAN single point (24 atoms, 16 k-points): 14 s on 4 vCPUs (AMD EPYC).", "Our DFT code, r²SCAN single point (24 atoms, 72 k-points): 11 s on 16 vCPUs (AMD EPYC).", "Our DFT code, r²SCAN single point with band energies, 3 runs (24 atoms, 16 k-points): from 9 s (bands at 20 k-points) to 19 s (bands at 53 k-points) on 16 vCPUs (AMD EPYC), summing to 42 s.", "Our DFT code, r²SCAN single point with band energies, 2 runs (24 atoms): 21 s (16 k-points, bands at 10 k-points) and 26 s (32 k-points, bands at 4 k-points) on 4 vCPUs (AMD EPYC).", "Our DFT code, HSE06 single point with band energies (24 atoms, 20 k-points, bands at 5 k-points): 3.6 min on 32 vCPUs (AMD EPYC).", "Our DFT code, r²SCAN DFPT Γ-point phonons, permittivity and Born charges with their ground state (24 atoms, 36 k-points, further k-points of its own for the field's response): 3.0 min on 16 vCPUs (AMD EPYC).", "pydefect, finite-size charge corrections, 20 runs: 2 to 3 s each on 4 vCPUs (AMD EPYC), summing to 45 s.", "Its runs, timed or not, include those on the perfect crystal, and the semilocal search for the defect's structures."]}}